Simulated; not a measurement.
{"formula": "La2Cu3InGe4", "space_group": "P-4m2", "property": "plasma frequency and Fermi velocity", "method": {"name": "r²SCAN", "program": "The DFT code and BoltzTraP2 26.3.1", "known_error": "In our tests on 28 metals, its plasma frequencies missed the measured ones by 13% in the median and were mostly too high, most of all in the magnets Fe and FeSn, at 1.7 and 2.6 times the measured."}, "notes": ["BoltzTraP2 interpolated the bands from 12386 irreducible k-points. The sums over the Fermi surface are at 300 K, without spin–orbit coupling. The plasma frequency is Drude's, unscreened. All electrons are taken to have one mean free path λ, which isn't calculated. Correlations that make electrons heavier are left out."], "caution": "Some of these results are doubtful; see the notes after them.", "values": {"plasma_frequency_eV": 2.76, "rms_fermi_velocity_1e5_m_per_s": 5.81, "resistivity_times_mean_free_path_1e-16_ohm_m2": 43.5, "lowest_plasma_frequency_eV": 1.41, "highest_plasma_frequency_eV": 3.23, "resistivity_times_mean_free_path_along_best_axis_1e-16_ohm_m2": 32.8, "resistivity_times_mean_free_path_along_worst_axis_1e-16_ohm_m2": 124}, "structure": {"cell": {"a": 4.295, "c": 10.528}, "sites": [["La", "2g", 0, 0.5, 0.2638], ["Cu", "1a", 0, 0, 0], ["Cu", "2g", 0, 0.5, 0.6189], ["In", "1b", 0.5, 0.5, 0], ["Ge", "1c", 0.5, 0.5, 0.5], ["Ge", "1d", 0, 0, 0.5], ["Ge", "2g", 0, 0.5, 0.8473]], "relaxed_in": "r²SCAN", "starting_structure": "a calculated one from the Alexandria database"}, "ground_state": {"method": "r²SCAN", "program": "dft", "energy_above_hull_meV_per_atom": 41, "magnetic_order": "none"}, "notes_on_the_results": {"notes": ["The plasma frequency is 3.23 eV in the ab plane and 1.41 along c, with a root mean square of 2.76. On their own k-mesh, these sums have 0.17 states per eV and atom at the Fermi level.", "The resistivity times λ is 32.8 × 10⁻¹⁶ Ω m² in the ab plane and 124 along c, with a harmonic mean of 43.5.", "These figures aren't quite converged: between the two densest k-meshes that were used, the lowest, the middle and the highest plasma frequency differ by 0.00, 0.13 and 0.13 eV, and their root mean square by 4%."]}, "run_times": {"this_property": ["r²SCAN single point with band energies (10 atoms, 256 k-points, bands at 50 k-points): 42 s on 4 vCPUs (Intel Xeon).", "r²SCAN single point with band energies, 24 runs (10 atoms, 256 k-points): from 24 s (bands at 252 k-points) to 1.7 min (bands at 1,376 k-points) on 16 vCPUs (Intel Xeon), summing to 22 min.", "BoltzTraP2, band interpolation and Boltzmann transport, 5 runs (10 atoms, 5 bands): from 4 s (50 irreducible k-points) to 20 s (1,672 irreducible k-points) on 4 vCPUs (AMD EPYC), summing to 43 s.", "BoltzTraP2, band interpolation and Boltzmann transport, 2 runs (10 atoms, 5 bands): 89 s (4,464 irreducible k-points) and 12 min (12,386 irreducible k-points) on 32 vCPUs (Intel Xeon).", "Together these used 13 vCPU-hours."]}}